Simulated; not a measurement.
{"material": "amorphous SiO₂/largely crystalline HfO₂ with an oxide layer of 50% Pr and 50% Ti, at 3.6×10¹⁴ cations/cm²", "family": "thinner and thicker dipole layers between amorphous silica and largely crystalline hafnia", "design": {"dopant": "Pr", "codopant": "Ti", "share": 50, "cations": 4}, "added_cations_1e14_per_cm2": {"Pr": 1.81, "Ti": 1.81}, "method": "Learned potentials made this structure. NEP89 quenched the two films, and PET-MAD relaxed them, and then, with every mass set to 25 u, melted the middle of the stack at 5000 K, held it at 3200 K for 4.5 ps, cooled it to 1400 K in 9 ps and then to 100 K, and relaxed it. r²SCAN in our DFT code at 500 eV (PAW, Γ point, dipole correction) then relaxed it for up to 12 steps, towards 0.12 eV/Å. Atoms tagged 0 stayed where the potentials put them, and those tagged 2 moved as one body. The undoped stacks' and crystalline oxides' values were calculated beforehand in our DFT code, with the same PAW files. A threshold shift is the vacuum step of a blank, which is the same stack with a layer of HfO₂, less this stack's. The learned potential is poor for open 4f shells, so it melted La in place of Pr, and only the DFT relaxation tells the two apart. There Pr is trivalent, with its 4f electrons held in the core, so their levels are left out of the gap. The blank's layer has as many cations as this one. What HSE06 adds to the blank is taken from a blank with eight. No cell was tested for whether bonds still join the silica to the hafnia.", "check_against_measurements": "At this dose the method failed its check. With La, Al and Y, mean shifts from the blank were 0.165 V off, where predicting no shift gives 0.166, though the three came out in the measured order. From the stack with no layer, which wasn't the check's zero, they were 0.05 V off. The measured values were interpolated or scaled from other doses, and the other elements and quantities are unchecked at this one. No measured shift was compared for Pr. Measured with Ti alone, in other stacks: about +0.25 V for 1 nm of its oxide (Maeng et al., Applied Physics Letters 96, 082905, 2010).", "limits": "There is no silicon channel, gate metal or fixed charge, and the layer was put at the interface by hand. The potentials have no explicit long-range electrostatics. PET-MAD's energies favour large dipoles more than r²SCAN's do, so it probably exaggerates differences between layers. The slab's free faces can set its gap. The melt's height is fixed by an assumed volume for each oxide, which the added thickness mostly repeats.", "note": "This is one small glass. Its step scatters from glass to glass by 0.6 to 1.2 V, depending on the layer, so only the mean of many is a prediction. A state's shares are as our DFT code divides it among the atoms, and another division would give other shares.", "caution": "Some of these results are doubtful; see the notes after them.", "zero_of_the_shifts": "The blank only adds HfO₂ to HfO₂, which should shift nothing, yet its vacuum step lies 0.21 ± 0.05 V from that of the stack with no layer, for an unknown cause. So the zero of these shifts is unsure by about that much, and those from the blank were mostly more negative than the measured ones.", "threshold_shift_of_all_cells_V": {"mean": -0.266, "standard_error": 0.067, "cells": 128, "mean_from_the_stack_with_no_layer": -0.053}, "r2SCAN": {"vacuum_step_hafnia_less_silica_eV": -1.515, "slab_gap_eV": 3.761, "highest_filled_state_shares": {"Si": 0.01, "O": 0.93, "Hf": 0.01, "Ti": 0.05, "Pr": 0.0}, "lowest_empty_state_shares": {"Si": 0.01, "O": 0.23, "Hf": 0.03, "Ti": 0.72, "Pr": 0.01}, "threshold_shift_V": 0.503, "largest_force_left_eV_per_angstrom": 0.462, "dopants": {"Pr": {"effective_coordination_number": 5.19, "oxygen_bond_angstrom": 2.413, "share_of_its_oxygens_on_Si": 0.25, "share_of_its_oxygens_on_Hf": 0.83}, "Ti": {"effective_coordination_number": 3.75, "oxygen_bond_angstrom": 1.809, "share_of_its_oxygens_on_Si": 0.25, "share_of_its_oxygens_on_Hf": 0.62}}, "Si_O_Si_bridges": 45, "oxygens_on_one_Si": 6, "O_O_bonds": 0}, "structure_from_the_learned_potentials": {"cell_angstrom": [10.5, 10.5, 28.0], "elements": "Si O Si Si Si O O O O Si O O Si O O O O O Si O O Si O O Si Si O Si O Si O O O O Si O O Si O Si O O O Si Si O Si Si Si O Si O O O Si O O O O O O O O Si O O O O O Si O O Hf O Hf O O O O O O Hf O O O Hf Hf O Hf O O Hf Hf Hf O O Hf O Hf O O Hf Hf Hf O Hf O O O Hf O O Hf Hf Hf O O O O O O Hf O O Hf O O O O O O O O O O Hf O O Hf Hf O O O O O O Ti O O O Pr Ti O Pr O", "tags": "00001001110001000001110011011001110110111000011011000011100110111100100022121212221221212222211121112112212222112212212112211122222111111211111111111111111", "positions_angstrom": [[8.664, 9.329, 6.336], [10.185, 8.838, 6.275], [7.684, 6.596, 6.189], [7.259, 2.282, 8.615], [8.924, 8.615, 11.153], [2.057, 10.131, 6.257], [5.978, 1.662, 7.822], [2.779, 5.632, 11.532], [4.727, 7.045, 12.666], [2.834, 2.358, 9.212], [9.453, 3.037, 5.343], [3.985, 9.291, 7.733], [4.941, 5.082, 6.363], [10.339, 0.25, 9.478], [10.035, 4.465, 7.592], [1.264, 8.725, 8.321], [8.048, 9.364, 7.856], [1.68, 3.224, 8.389], [7.469, 8.053, 8.656], [3.319, 0.075, 12.679], [3.819, 7.382, 9.961], [2.171, 0.397, 13.83], [6.226, 5.941, 5.846], [8.746, 0.332, 5.726], [5.273, 4.414, 9.326], [4.17, 6.424, 11.258], [8.416, 2.32, 7.5], [9.215, 0.906, 10.481], [4.104, 3.31, 9.445], [5.539, 1.998, 6.276], [4.389, 0.881, 6.005], [0.374, 5.986, 12.464], [10.245, 8.256, 10.315], [7.839, 1.35, 9.786], [3.386, 0.126, 7.047], [1.898, 9.583, 10.732], [0.611, 5.01, 10.041], [2.026, 5.938, 6.21], [8.828, 10.198, 11.515], [3.192, 0.017, 11.037], [6.738, 3.7, 9.21], [6.88, 1.986, 5.353], [7.811, 8.13, 5.588], [4.512, 8.522, 9.034], [0.859, 4.606, 8.506], [9.812, 2.156, 11.287], [0.299, 2.4, 12.549], [1.22, 8.806, 6.7], [1.282, 5.057, 11.523], [5.266, 5.355, 10.648], [9.922, 4.499, 5.963], [8.8, 5.603, 5.567], [1.813, 5.718, 7.811], [5.887, 7.891, 8.515], [9.509, 6.467, 13.194], [1.356, 3.539, 12.105], [2.718, 1.555, 10.638], [4.932, 5.23, 7.966], [3.539, 5.602, 5.744], [8.298, 5.515, 12.756], [2.381, 1.545, 14.932], [0.9, 5.006, 5.446], [4.426, 9.817, 10.194], [0.722, 9.373, 9.676], [7.709, 8.096, 10.245], [9.02, 7.966, 12.61], [4.967, 3.49, 6.052], [1.839, 7.519, 5.957], [0.839, 0.914, 12.967], [8.409, 1.913, 5.929], [7.998, 6.759, 7.804], [3.024, 1.074, 8.29], [6.199, 5.217, 21.132], [7.311, 3.467, 20.841], [4.634, 10.441, 18.474], [10.032, 10.465, 20.644], [3.347, 7.383, 15.657], [7.641, 1.718, 22.655], [3.456, 1.656, 18.643], [4.832, 1.715, 22.607], [10.031, 3.46, 20.639], [3.535, 10.464, 22.23], [3.334, 5.408, 18.384], [2.063, 10.464, 20.838], [7.312, 10.469, 20.842], [2.242, 8.854, 16.601], [0.947, 1.714, 21.12], [5.932, 5.192, 18.915], [0.949, 8.714, 21.123], [2.391, 8.716, 22.653], [2.39, 1.717, 22.646], [8.787, 3.465, 22.228], [0.949, 5.213, 21.121], [9.96, 3.263, 18.568], [0.687, 8.759, 19.073], [8.267, 3.748, 17.632], [6.2, 8.719, 21.13], [5.714, 6.972, 16.985], [9.967, 7.15, 18.513], [8.726, 1.47, 18.585], [4.783, 10.467, 20.647], [4.556, 6.958, 18.619], [5.137, 7.307, 14.693], [8.786, 10.467, 22.23], [7.643, 5.216, 22.657], [2.15, 1.596, 16.986], [10.085, 1.716, 22.6], [4.833, 5.216, 22.606], [2.061, 6.964, 20.839], [6.197, 1.718, 21.131], [6.242, 10.494, 17.195], [6.655, 3.061, 13.173], [3.535, 6.964, 22.231], [3.533, 3.464, 22.23], [9.923, 10.297, 18.441], [10.03, 6.964, 20.64], [4.833, 8.714, 22.603], [5.915, 8.683, 18.991], [2.39, 5.214, 22.652], [1.709, 9.497, 14.576], [5.904, 1.767, 19.042], [8.789, 6.965, 22.231], [7.643, 8.721, 22.657], [0.773, 1.715, 18.892], [4.414, 3.5, 18.467], [0.82, 10.425, 16.915], [4.782, 6.965, 20.647], [10.085, 5.213, 22.596], [4.782, 3.465, 20.648], [2.062, 3.466, 20.835], [10.085, 8.71, 22.599], [0.834, 7.378, 16.982], [0.293, 3.201, 16.638], [8.291, 6.645, 17.398], [3.029, 3.418, 16.919], [7.206, 8.576, 17.258], [0.315, 5.183, 18.776], [7.311, 6.968, 20.847], [7.136, 1.834, 17.4], [6.895, 5.198, 16.894], [5.798, 3.376, 16.977], [3.467, 0.012, 16.764], [8.641, 8.711, 18.864], [3.411, 8.592, 18.327], [8.086, 4.498, 15.271], [8.334, 1.656, 15.711], [9.275, 3.106, 15.459], [8.862, 9.627, 16.658], [6.688, 8.419, 15.177], [10.026, 3.001, 13.834], [1.862, 5.305, 16.523], [6.991, 4.571, 13.677], [5.784, 5.463, 14.945], [9.733, 9.279, 14.682], [9.871, 6.942, 14.678]]}, "structure_after_r2SCAN": {"cell_angstrom": [10.5, 10.5, 28.0], "elements": "Si O Si Si Si O O O O Si O O Si O O O O O Si O O Si O O Si Si O Si O Si O O O O Si O O Si O Si O O O Si Si O Si Si Si O Si O O O Si O O O O O O O O Si O O O O O Si O O Hf O Hf O O O O O O Hf O O O Hf Hf O Hf O O Hf Hf Hf O O Hf O Hf O O Hf Hf Hf O Hf O O O Hf O O Hf Hf Hf O O O O O O Hf O O Hf O O O O O O O O O O Hf O O Hf Hf O O O O O O Ti O O O Pr Ti O Pr O", "tags": "00001001110001000001110011011001110110111000011011000011100110111100100022121212221221212222211121112112212222112212212112211122222111111211111111111111111", "positions_angstrom": [[8.664, 9.329, 6.336], [10.185, 8.838, 6.275], [7.684, 6.596, 6.189], [7.259, 2.282, 8.615], [8.924, 8.6, 11.129], [2.057, 10.131, 6.257], [5.978, 1.662, 7.822], [2.711, 5.586, 11.43], [4.654, 6.966, 12.531], [2.838, 2.352, 9.213], [9.453, 3.037, 5.343], [3.985, 9.291, 7.733], [4.941, 5.082, 6.363], [10.31, 0.229, 9.466], [10.035, 4.465, 7.592], [1.264, 8.725, 8.321], [8.048, 9.364, 7.856], [1.68, 3.224, 8.389], [7.469, 8.053, 8.656], [3.332, -0.094, 12.618], [3.77, 7.355, 9.877], [2.051, 0.029, 13.635], [6.226, 5.941, 5.846], [8.746, 0.332, 5.726], [5.282, 4.385, 9.295], [4.093, 6.367, 11.142], [8.416, 2.32, 7.5], [9.183, 0.884, 10.467], [4.126, 3.276, 9.406], [5.539, 1.998, 6.276], [4.389, 0.881, 6.005], [0.356, 5.887, 12.557], [10.251, 8.25, 10.307], [7.811, 1.316, 9.767], [3.386, 0.126, 7.047], [1.929, 9.569, 10.658], [0.533, 4.989, 10.038], [2.026, 5.938, 6.21], [8.804, 10.177, 11.513], [3.226, -0.022, 10.988], [6.761, 3.714, 9.179], [6.88, 1.986, 5.353], [7.811, 8.13, 5.588], [4.512, 8.522, 9.034], [0.859, 4.606, 8.506], [9.814, 2.149, 11.221], [0.363, 2.281, 12.446], [1.22, 8.806, 6.7], [1.221, 5.008, 11.515], [5.236, 5.317, 10.612], [9.922, 4.499, 5.963], [8.8, 5.603, 5.567], [1.813, 5.718, 7.811], [5.887, 7.891, 8.515], [9.462, 6.451, 13.212], [1.393, 3.47, 12.044], [2.768, 1.531, 10.637], [4.932, 5.23, 7.966], [3.539, 5.602, 5.744], [8.29, 5.492, 12.688], [2.185, 1.077, 14.823], [0.9, 5.006, 5.446], [4.475, 9.787, 10.177], [0.713, 9.372, 9.662], [7.706, 8.076, 10.237], [9.028, 7.933, 12.564], [4.967, 3.49, 6.052], [1.839, 7.519, 5.957], [0.819, 0.733, 12.737], [8.409, 1.913, 5.929], [7.998, 6.759, 7.804], [3.024, 1.074, 8.29], [6.073, 4.457, 20.822], [7.185, 2.707, 20.531], [4.406, 9.65, 18.171], [9.906, 9.705, 20.334], [3.145, 6.706, 15.317], [7.515, 0.958, 22.345], [3.348, 0.885, 18.434], [4.706, 0.955, 22.297], [9.905, 2.7, 20.329], [3.409, 9.704, 21.92], [3.255, 4.648, 18.076], [1.937, 9.704, 20.528], [7.186, 9.709, 20.532], [1.996, 8.106, 16.234], [0.821, 0.954, 20.81], [5.839, 4.42, 18.586], [0.823, 7.954, 20.813], [2.265, 7.955, 22.343], [2.264, 0.957, 22.336], [8.661, 2.704, 21.918], [0.823, 4.453, 20.812], [9.827, 2.541, 18.286], [0.553, 8.034, 18.746], [8.263, 3.043, 17.164], [6.074, 7.959, 20.82], [5.552, 6.224, 16.656], [9.876, 6.366, 18.198], [8.585, 0.821, 18.353], [4.657, 9.707, 20.337], [4.422, 6.207, 18.313], [5.028, 6.739, 14.494], [8.66, 9.707, 21.92], [7.517, 4.456, 22.347], [1.979, 0.911, 16.829], [9.959, 0.955, 22.29], [4.707, 4.456, 22.296], [1.935, 6.204, 20.529], [6.071, 0.958, 20.821], [5.899, 9.744, 16.848], [6.86, 2.838, 12.507], [3.409, 6.204, 21.921], [3.407, 2.704, 21.92], [9.746, 9.594, 18.187], [9.904, 6.203, 20.33], [4.707, 7.954, 22.293], [5.795, 7.926, 18.682], [2.264, 4.454, 22.342], [1.511, 9.091, 14.218], [5.854, 1.03, 18.697], [8.663, 6.205, 21.921], [7.517, 7.961, 22.347], [0.632, 0.955, 18.605], [4.442, 2.68, 18.159], [0.506, 9.689, 16.554], [4.656, 6.205, 20.337], [9.959, 4.453, 22.286], [4.656, 2.705, 20.338], [1.936, 2.706, 20.525], [9.959, 7.95, 22.289], [0.788, 6.5, 16.764], [0.258, 2.521, 16.439], [8.137, 5.893, 17.127], [3.033, 2.618, 16.707], [7.074, 7.858, 16.98], [0.201, 4.43, 18.545], [7.185, 6.208, 20.537], [7.088, 0.892, 17.006], [6.756, 4.466, 16.542], [5.812, 2.564, 16.621], [3.155, -0.734, 16.518], [8.558, 7.95, 18.477], [3.264, 7.802, 17.952], [7.976, 3.988, 14.92], [8.328, 1.092, 15.215], [9.167, 2.636, 15.283], [8.381, 9.423, 16.542], [6.596, 7.802, 14.968], [10.168, 2.844, 13.785], [1.859, 4.511, 16.236], [7.024, 4.262, 13.27], [5.652, 4.861, 14.522], [9.542, 9.352, 14.544], [9.678, 7.003, 14.694]]}, "notes_on_the_results": {"known_limit": "Where our DFT code holds a lanthanide's 4f shell in the core, it uses pslibrary's PAW files with an added f projector. That projector was set by agreement with VASP, so a repeat in VASP isn't wholly independent. "}, "run_times": ["melt and quench of 2 cells with the learned potential PET-MAD, 64 runs (155 atoms): 2,982 to 7,378 s each on 4 vCPUs (AMD EPYC, Intel Xeon).", "r²SCAN relaxation in our DFT code, 128 runs (155 atoms): 131 to 1,157 s each on 16 vCPUs (AMD EPYC, Intel Xeon).", "HSE06 single point in our DFT code, 4 runs (155 atoms): 582 to 663 s each on 16 vCPUs (AMD EPYC)."]}